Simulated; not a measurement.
{"property": "core-level binding energies and their shifts (XPS)", "surface": "amorphous Ta₂O₅ with 4.7 OH per nm²", "species": "What this step leaves on the surface.", "step": "Co-reactant's ligand exchange, on amorphous Ta₂O₅ with 4.7 OH per nm²: first Ti(OiPr)₄ binds at O–H and loses OiPr as iPrOH; and in this step H₂O replaces the grafted group's OiPr with OH, releasing iPrOH", "equation": "O–Ti(OiPr)₃* + H₂O → O–Ti(OH)(OiPr)₂* + iPrOH", "notation": "A star marks what is bound to the surface. The atoms before a grafted atom count the surface's hydrogens that its ligands have taken, and it may be bonded to more. OiPr is isopropoxo.", "molecules": ["Ti(OiPr)₄, tetraisopropoxotitanium (TTIP)", "H₂O, water", "iPrOH, isopropanol"], "structure_from": "r²SCAN+rVV10 in our DFT code relaxed it, after a search with a learned potential. In that functional the step's energy is +0.12 eV, where a negative one is downhill. That doesn't show that the step occurs, and the product may have lower forms.", "series": ["Core levels after a step on several surfaces: first Ti(OiPr)₄ binds at X–H and loses OiPr as iPrOH; and in this step H₂O replaces the grafted group's OiPr with OH, releasing iPrOH, changing the surface", "Core levels after a step on amorphous Ta₂O₅ with 4.7 OH per nm²: first TiL₄ binds at O–H and loses L as HL; and in this step H₂O replaces the grafted group's L with OH, releasing HL, changing the ligand L"], "slab": "The slab was cut from a glass that the learned potential PET-MAD-S 1.6 quenched from the melt, and that r²SCAN+rVV10 relaxed to zero stress. Its lower part is held, and carries three split water molecules. That potential placed the water, and annealed the slab, and r²SCAN+rVV10 then chose among several forms. Here its cell has 69 O, 24 Ta, 26 H, Ti and 6 C in all, on 1.27 nm², which makes 0.79 of the added species per nm². This is one patch of 1.3 nm² of one glass, whose sites differ from each other and from other patches'. The clean face is metastable, as a rearranged form of a slab of 102 atoms lies about 1.0 eV lower in r²SCAN+rVV10.", "definition": "A binding energy is the energy that takes one electron out of that atom's core shell, with the other electrons relaxed and the nuclei held, as in the main line of an X-ray photoelectron spectrum (XPS). It counts from the clean face's vacuum level, with the substrate's own lines held where they are on the clean face, as spectra are aligned in practice. A measured spectrum counts from the sample's Fermi level, and so lies several eV lower, so it's the distances between the lines here, the substrate's included, that compare with one. A shift is this line less the other, so that a positive one is a higher binding energy. Its initial-state part is the change in the depth of the shell's Kohn–Sham level without a hole, and its final-state part is the rest, which is negative where the hole is better screened. Satellites, multiplets and vibrations are left out.", "method": "Plane-wave PAW DFT in VASP 6.6.1, in r²SCAN, HSE06 and PBEsol, all on that one structure, with a cutoff of 450 eV, real-space projectors, Gaussian smearing of 0.05 eV, the Γ point, and the Coulomb kernel cut off across the vacuum. The PAW files are O, Ta_pv, H, Ti_sv and C. Each energy is the difference of two self-consistent total energies, with and without the hole (ΔSCF). The hole is spherical and has no spin, and the rest of the core is frozen. The runs have no spin. The electron leaves the slab. Our own classical correction turns the thin slab, with a hole in every cell, into a thick solid with one hole. It treats the hole as a charge in a layered dielectric (after Komsa and Pasquarello, Phys. Rev. Lett. 110, 095505, 2013), whose permittivity is the slab's own answer to a field in r²SCAN. With a hole the bands' fillings are held, with few or no empty bands, so VASP's warnings of too few bands and of their order are expected. The energy is minimised until a step gains under 3 meV, or for at most 16 steps (twice, if those still gain over 30), in PBEsol from the ground state's orbitals, and then in each other functional from the last one's. That aims at the state which grows out of the ground state, though where the hole pulls an empty level down, electrons can drift into it. Charges are Bader's, from critic2, and count the hole's own. They're only a rough guide to a shift, since a hole makes its atom's basin swell, and the border between two atoms of one element moves easily. So a species' gain of Bader electrons overstates what the hole draws from the slab, most of all where its atom is bonded to the surface. A bond here is a distance within about 0.4 Å of the sum of two covalent radii.", "scale": "The calculation gives only differences, so each functional is made to match one measured line of each element, which no shift depends on: Ti 2p3/2 at 453.8 eV from the Fermi level in titanium (as given by the X-Ray Data Booklet), with HSE06 made to match r²SCAN on TiCl4 gas instead; O 1s at 539.9 eV in H2O gas (as given by Ozaki et al., 2016); C 1s at 290.84 eV in CH4 gas (as given by Wang and Chong, 2025); Ta 4f7/2 at 21.6 eV from the Fermi level in tantalum (as given by the X-Ray Data Booklet), with HSE06 made to match r²SCAN on TaCl5 gas instead. ", "known_errors": "Our lab check was on OH, water and small molecules on oxides, half of them on TiO₂. r²SCAN missed 14 measured shifts between two lines of one element in one sample by 0.30 eV on average, or 11% of their mean size (HSE06 by 0.31 eV and PBEsol by 0.29 eV), and by 1.1 at most, and had the right sign in 14 of the 14 of 0.2 eV or more. It missed 4 distances between lines of unlike elements by 0.34 eV on average, or 0.16% (HSE06 by 0.26 eV and PBEsol by 0.53 eV), and by 0.5 at most. That met our own marks. It had no case like this one, with such a species on this sort of substrate, so these values' errors may be larger. A transition metal's own line in a compound is less sure: r²SCAN missed 6 measured shifts of Ti, Cr, Fe and Co between gases by 0.45 eV on average, or 18% (HSE06 by 0.30 eV). The scale of Ti and Ta is set in a metallic crystal, and carries over to other materials less well. On such scales r²SCAN's binding energies of gases were off from measurements by -0.1 to +0.1 eV for Sn, -1.2 to -0.3 eV for Ti, -1.1 to -0.3 eV for Cr, +0.3 to +0.4 eV for Fe and +0.2 to +0.9 eV for Co (at most 0.3%), and no other element was tested. A distance between such a line and another element's has that error too, and shifts between like compounds should be surer. On the molecules by which we chose the PAW files, r²SCAN's shifts differed on average from those of all-electron PySCF, whose whole core relaxes, by 0.09 eV for Ti (3%; 3 molecules; 0.10 eV in the final-state part alone), 0.03 eV for O (2%; 8 molecules; 0.05 eV in the final-state part alone), 0.05 eV for C (1%; 10 molecules; 0.03 eV in the final-state part alone) and 0.19 eV for Ta (6%; 3 molecules; 0.07 eV in the final-state part alone). In tests on a few insulators and semiconductors, a line moved by 0.03 eV on average and 0.16 at most with the holes twice as far apart, at the same coverage (21 holes, in PBEsol); by 0.03 eV on average and 0.10 at most with a thicker slab (9 holes, in PBEsol); by 0.01 eV on average and 0.08 at most with a finer k-mesh (15 holes, in PBEsol); by 0.03 eV on average and 0.13 at most with a cutoff of 600 eV and exact projectors (9 holes, in r²SCAN). Between our thin slabs of one compound, the distance of the substrate's own lines from each other varies by up to about 0.4 eV (0.7 in SrTiO₃). No shift of a surface species from a free molecule was checked against measurements, and such a one also has the error of the face's vacuum level. The lines are for this coverage, and include the field of the species in the other cells. In three PBEsol tests outside metals, a quarter of the coverage moved a line by 0.14 to 0.37 eV, or 14 to 27% of the species' change to the vacuum level. A line also depends on its structure: bonds 0.02 Å shorter moved one molecule's Hf 4f by 0.22 eV.", "substrate": {"about": "Its own lines are of a hole on one atom near the clean slab's middle, which is only 6 Å under its outermost atoms, moved by their initial-state shifts to the mean of that element's atoms there.", "binding_energy_eV": {"Ta 4f7/2": {"r²SCAN": 31.09, "HSE06": 31.19, "PBEsol": 30.48}, "O 1s": {"r²SCAN": 535.23, "HSE06": 535.32, "PBEsol": 535.34}}, "standard_deviation_of_those_atoms'_levels_in_r²SCAN_eV": {"Ta": 0.24, "O": 0.39}, "electronic_permittivity_in_the_slab's_middle_in_r²SCAN": 4.7, "change_of_the_vacuum_level_from_the_clean_face's_in_r²SCAN_eV": 0.21}, "lines": [{"line": "Ti 2p3/2", "atom": "Ti1", "which_is": "Ti in C6H15O3Ti, bonded to 3 O, and to 3 O of the surface", "atoms_like_it_with_itself": 1, "bond_lengths_ang": {"O": [1.82, 1.83, 1.83], "surface O": [2.1, 2.21, 2.27]}, "height_over_the_clean_face's_outermost_heavy_atom_ang": -0.5, "binding_energy_eV": {"r²SCAN": 462.22, "HSE06": 462.43, "PBEsol": 461.83}, "shifts": [{"from": "free Ti(OiPr)4's Ti bonded to 4 O", "eV": {"r²SCAN": -0.08, "HSE06": -0.05, "PBEsol": -0.14}, "initial-state_part_in_r²SCAN_eV": 0.97, "final-state_part_in_r²SCAN_eV": -1.05}], "in_r²SCAN": {"bader_charge_without_and_with_the_hole_e": [2.29, 2.08], "species'_gain_of_bader_electrons_with_the_hole": 0.37, "correction_for_the_hole's_images_already_included_eV": 2.76}}, {"line": "O 1s", "atom": "O2", "which_is": "O in C6H15O3Ti, bonded to H and Ti", "atoms_like_it_with_itself": 1, "bond_lengths_ang": {"H": [0.98], "Ti": [1.83]}, "hydrogen_bonds": ["accepted from O, 1.88 Å from the H", "donated to O, 1.77 Å from the H"], "height_over_the_clean_face's_outermost_heavy_atom_ang": -0.6, "binding_energy_eV": {"r²SCAN": 535.39, "HSE06": 535.39, "PBEsol": 535.41}, "shifts": [{"from": "the substrate's own line", "eV": {"r²SCAN": 0.15, "HSE06": 0.08, "PBEsol": 0.06}, "initial-state_part_in_r²SCAN_eV": -0.53, "final-state_part_in_r²SCAN_eV": 0.68}, {"from": "free H2O's O bonded to 2 H", "eV": {"r²SCAN": -4.51, "HSE06": -4.51, "PBEsol": -4.5}, "initial-state_part_in_r²SCAN_eV": -0.76, "final-state_part_in_r²SCAN_eV": -3.75}], "in_r²SCAN": {"bader_charge_without_and_with_the_hole_e": [-1.21, -0.85], "species'_gain_of_bader_electrons_with_the_hole": 0.2, "correction_for_the_hole's_images_already_included_eV": 2.67}}, {"line": "C 1s", "atom": "C3", "which_is": "C in C6H15O3Ti, bonded to H, O and 2 C", "atoms_like_it_with_itself": 2, "bond_lengths_ang": {"H": [1.1], "O": [1.43], "C": [1.52, 1.52]}, "height_over_the_clean_face's_outermost_heavy_atom_ang": 0.8, "binding_energy_eV": {"r²SCAN": 290.81, "HSE06": 290.88, "PBEsol": 290.83}, "shifts": [{"from": "free Ti(OiPr)4's C bonded to H, O and 2 C", "eV": {"r²SCAN": -0.93, "HSE06": -0.95, "PBEsol": -0.95}, "initial-state_part_in_r²SCAN_eV": 0.0, "final-state_part_in_r²SCAN_eV": -0.93}], "in_r²SCAN": {"bader_charge_without_and_with_the_hole_e": [0.51, -0.54], "species'_gain_of_bader_electrons_with_the_hole": 0.12, "range_of_the_like_atoms'_initial-state_shifts_from_this_one_eV": [0.0, 0.07], "correction_for_the_hole's_images_already_included_eV": 2.88}}, {"line": "O 1s", "atom": "O4", "which_is": "O in C6H15O3Ti, bonded to C and Ti", "atoms_like_it_with_itself": 2, "bond_lengths_ang": {"C": [1.43], "Ti": [1.83]}, "height_over_the_clean_face's_outermost_heavy_atom_ang": 0.1, "binding_energy_eV": {"r²SCAN": 535.54, "HSE06": 535.54, "PBEsol": 535.65}, "shifts": [{"from": "the substrate's own line", "eV": {"r²SCAN": 0.31, "HSE06": 0.22, "PBEsol": 0.31}, "initial-state_part_in_r²SCAN_eV": -0.18, "final-state_part_in_r²SCAN_eV": 0.49}, {"from": "free Ti(OiPr)4's O bonded to C and Ti", "eV": {"r²SCAN": -0.78, "HSE06": -0.8, "PBEsol": -0.78}, "initial-state_part_in_r²SCAN_eV": 0.28, "final-state_part_in_r²SCAN_eV": -1.06}], "in_r²SCAN": {"bader_charge_without_and_with_the_hole_e": [-1.14, -0.7], "species'_gain_of_bader_electrons_with_the_hole": 0.19, "range_of_the_like_atoms'_initial-state_shifts_from_this_one_eV": [0.0, 0.18], "correction_for_the_hole's_images_already_included_eV": 2.79}}, {"line": "C 1s", "atom": "C5", "which_is": "C in C6H15O3Ti, bonded to 3 H and C", "atoms_like_it_with_itself": 4, "bond_lengths_ang": {"H": [1.09, 1.09, 1.09], "C": [1.52]}, "height_over_the_clean_face's_outermost_heavy_atom_ang": 1.3, "binding_energy_eV": {"r²SCAN": 289.17, "HSE06": 289.17, "PBEsol": 289.17}, "shifts": [{"from": "free Ti(OiPr)4's C bonded to 3 H and C", "eV": {"r²SCAN": -0.98, "HSE06": -1.0, "PBEsol": -1.0}, "initial-state_part_in_r²SCAN_eV": -0.2, "final-state_part_in_r²SCAN_eV": -0.78}], "in_r²SCAN": {"bader_charge_without_and_with_the_hole_e": [0.0, -1.11], "species'_gain_of_bader_electrons_with_the_hole": 0.08, "range_of_the_like_atoms'_initial-state_shifts_from_this_one_eV": [-0.07, 0.17], "correction_for_the_hole's_images_already_included_eV": 2.97}}, {"line": "O 1s", "atom": "O6", "which_is": "surface O bonded to H and Ta, and to Ti of the species", "atoms_like_it_with_itself": 1, "bond_lengths_ang": {"H": [0.98], "Ta": [2.07], "species Ti": [2.1]}, "hydrogen_bonds": ["donated to O, 2.10 Å from the H"], "height_over_the_clean_face's_outermost_heavy_atom_ang": -1.1, "binding_energy_eV": {"r²SCAN": 536.07, "HSE06": 536.12, "PBEsol": 536.06}, "shifts": [{"from": "the substrate's own line", "eV": {"r²SCAN": 0.83, "HSE06": 0.81, "PBEsol": 0.72}, "initial-state_part_in_r²SCAN_eV": 0.02, "final-state_part_in_r²SCAN_eV": 0.81}], "in_r²SCAN": {"bader_charge_without_and_with_the_hole_e": [-1.3, -0.83], "correction_for_the_hole's_images_already_included_eV": 2.59}}, {"line": "O 1s", "atom": "O7", "which_is": "surface O bonded to 2 Ta, and to Ti of the species", "atoms_like_it_with_itself": 1, "bond_lengths_ang": {"Ta": [1.95, 2.07], "species Ti": [2.21]}, "height_over_the_clean_face's_outermost_heavy_atom_ang": -1.8, "binding_energy_eV": {"r²SCAN": 534.88, "HSE06": 534.94, "PBEsol": 534.96}, "shifts": [{"from": "the substrate's own line", "eV": {"r²SCAN": -0.35, "HSE06": -0.38, "PBEsol": -0.38}, "initial-state_part_in_r²SCAN_eV": -0.36, "final-state_part_in_r²SCAN_eV": 0.01}], "in_r²SCAN": {"bader_charge_without_and_with_the_hole_e": [-1.24, -0.77], "correction_for_the_hole's_images_already_included_eV": 2.52}}, {"line": "O 1s", "atom": "O8", "which_is": "surface O bonded to 2 Ta, and to Ti of the species", "atoms_like_it_with_itself": 1, "bond_lengths_ang": {"Ta": [1.81, 2.24], "species Ti": [2.27]}, "height_over_the_clean_face's_outermost_heavy_atom_ang": -2.6, "binding_energy_eV": {"r²SCAN": 535.51, "HSE06": 535.58, "PBEsol": 535.55}, "shifts": [{"from": "the substrate's own line", "eV": {"r²SCAN": 0.28, "HSE06": 0.26, "PBEsol": 0.21}, "initial-state_part_in_r²SCAN_eV": 0.26, "final-state_part_in_r²SCAN_eV": 0.02}], "in_r²SCAN": {"bader_charge_without_and_with_the_hole_e": [-1.18, -0.73], "correction_for_the_hole's_images_already_included_eV": 2.45}}], "agreement_of_the_functionals": {"shifts_whose_sign_they_agree_on": 8, "shifts_whose_sign_they_disagree_on": 0, "other_shifts_within_0.1_eV_of_zero_in_one_or_more": 2, "their_mean_span": "0.06 eV, or 6% of the shifts' mean size"}, "clean_face's_top_atoms'_binding_energies_in_r²SCAN_eV": ["O bonded to H and Ta, 1.2 Å deep: 535.55", "O bonded to H and Ta, 0.3 Å deep: 537.35", "O bonded to H and 2 Ta, 1.8 Å deep: 536.95", "O bonded to 2 Ta, 3.0 Å deep: 535.31", "O bonded to 3 Ta, 2.8 Å deep: 535.59"], "structure": {"about": "In Å, with z along the outward normal. The atoms with lines are numbered, and the rest of the species and the slab's nearest atoms follow.", "cell_ang": [[11.128, 0.0, 0.0], [-0.443, 11.412, 0.0], [0.0, 0.0, 26.0]], "atoms": ["Ti1 0.00 0.00 0.00", "O2 1.80 0.31 -0.11", "C3 -0.95 -2.56 1.25", "O4 -0.01 -1.73 0.58", "C5 -2.60 2.07 1.79", "O6 -2.00 -0.17 -0.64", "O7 -0.40 1.71 -1.34", "O8 0.02 -0.68 -2.16", "C -1.02 -3.92 0.59", "C -0.55 -2.66 2.72", "H -1.27 -3.83 -0.47", "H -0.07 -4.45 0.69", "H -1.79 -4.53 1.07", "H -1.94 -2.08 1.19", "H 0.43 -3.14 2.80", "H -0.48 -1.67 3.17", "H -1.27 -3.25 3.27", "C -1.61 1.04 2.31", "C -1.12 1.35 3.71", "O -0.46 0.99 1.45", "H -3.49 2.07 2.42", "H -2.89 1.84 0.77", "H -2.16 3.07 1.82", "H -2.08 0.05 2.29", "H -1.96 1.35 4.41", "H -0.39 0.62 4.05", "H -0.66 2.34 3.74", "H 2.28 0.15 -0.95", "H -2.39 -1.06 -0.75", "O 2.93 0.54 -2.54", "Ta 0.78 -1.97 -3.19", "H 0.01 2.72 1.01", "H 2.31 2.05 -0.61", "Ta -1.68 0.75 -2.46", "Ta 0.27 3.67 -1.37", "H 2.05 -2.88 0.47", "O 0.51 -3.69 -2.37", "O 2.21 2.75 -1.29", "O -2.66 -0.76 -3.14", "O 0.16 3.54 0.51", "O -3.37 -2.68 -1.64", "H -3.85 -3.36 -1.17", "O 2.53 -3.64 0.09", "O -1.43 4.23 -1.99", "O 2.57 -2.26 -2.37", "O -0.86 1.08 -4.16", "O 0.91 3.32 -3.25", "O -2.94 2.12 -2.54", "O -0.38 -2.32 -4.63", "O 1.11 5.42 -1.30", "O 1.97 -1.09 -4.52", "Ta 3.93 -0.93 -3.42"]}, "run_times": ["the ground state of a slab in VASP, in PBEsol and then r²SCAN and then HSE06, with its answer to a field (126 atoms): 2,030 s on 16 vCPUs (AMD EPYC).", "a core hole of a slab in VASP, in PBEsol and then r²SCAN and then HSE06, 8 runs (126 atoms): 906 to 2,160 s each on 16 vCPUs (AMD EPYC, Intel Xeon)."]}